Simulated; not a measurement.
{"formula": "PbBi2Po2S2", "space_group": "R-3m", "property": "band gap", "method": {"name": "HSE06, without phonons or spin–orbit coupling, but for the values that name the coupling", "program": "dft", "known_error": "In our tests on 56 compounds of Tl, Pb or Bi, HSE06 without spin–orbit coupling missed the measured gap by 0.5 eV on average, and was usually too wide."}, "notes": ["The change that spin–orbit coupling makes to the gap is from HSE06 made self-consistent with it.", "The gap with the coupling is the one to compare with measurement.", "In our tests on 16 gaps under 4 eV, HSE06 with the coupling was 0.2 eV narrower than measured on average, and it can be 1 eV narrower in an ionic crystal.", "Coordinates of k are in the reciprocal axes of the conventional cell.", "The remaining notes are on the crystal's structure and ground state.", "Nearly all the compounds of Po from which the hull is built are copies of like elements' compounds, so a missing competing phase is likelier than usual.", "The ground state's two gaps alone don't show whether spin–orbit coupling has inverted the bands."], "caution": "Some of these results are doubtful; see the notes after them.", "values": {"band_gap_eV": 0.52, "gap_type": "direct", "valence_top_at": "zone-boundary point k = (0, 0, 1.5)", "conduction_bottom_at": "zone-boundary point k = (0, 0, 1.5)", "least_direct_gap_eV": 0.52, "band_gap_with_spin_orbit_eV": 0.08, "gap_type_with_spin_orbit": "indirect", "least_direct_gap_with_spin_orbit_eV": 0.18}, "structure": {"cell": {"a": 4.291, "c": 40.824}, "sites": [["Pb", "3a", 0, 0, 0], ["Bi", "6c", 0, 0, 0.4161], ["Po", "6c", 0, 0, 0.1286], ["S", "6c", 0, 0, 0.2927]], "relaxed_in": "r²SCAN+rVV10", "starting_structure": "a calculated one, made by putting other elements into a structure from the Materials Project or the Crystallography Open Database, with its cell estimated from like compounds, by learned potentials and a fit to DFT's volumes"}, "ground_state": {"method": "r²SCAN+rVV10", "program": "dft", "energy_above_hull_meV_per_atom": 0, "band_gap_eV": 0.38, "band_gap_with_spin_orbit_eV": 0.06, "magnetic_order": "none"}, "notes_on_the_results": {"notes": ["In so narrow a gap the coupling may have inverted the bands, which this calculation doesn't check."]}, "run_times": {"this_property": ["HSE06 single point with band energies (7 atoms, 100 k-points, bands at 4 k-points): 2.0 min on 16 vCPUs (Intel Xeon Platinum 8488C).", "HSE06+SOC single point with band energies, 6 runs (7 atoms, 100 k-points): from 3.1 min (bands at 2 k-points) to 6.8 min (bands at 6 k-points) on 32 vCPUs, summing to 32 min.", "Together these used 18 vCPU-hours."]}}